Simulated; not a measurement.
{"property": "adsorption energy", "adsorbate": "CO2", "adsorbate_name": "carbon dioxide", "adsorbate_formula": "CO2", "surface": "a free monolayer of WSe₂", "series": ["Adsorption of oxidants on a free monolayer of WSe₂, changing the oxidant", "Adsorption of CO2 on layered materials, changing the material"], "definition": "The energy of the slab with one adsorbate, less those of the relaxed clean slab and the free adsorbate, so that a negative one means binding. It has no zero-point, thermal or spin–orbit term.", "method": "Plane-wave PAW DFT, with a dipole correction and Gaussian smearing of 0.01 eV, extrapolated to none. r²SCAN+rVV10 relaxed the slabs at a cutoff of 570 eV with a shifted 2×2 mesh. rev-vdW-DF2, RPBE-D3, HSE06-D3 and ωB97M-V are self-consistent single points on those structures, at 510 eV (570 for ωB97M-V). D3 is the dftd3 library's, with zero damping for RPBE and Becke–Johnson damping for HSE06. The free adsorbate is in a box, at Γ. The DFT code's cutoffs are the middle of a smooth edge, and its single points have its search for lower electronic states. The slab's runs have no spin, and that with the adsorbate was tested for a magnetic state.", "slab": "The sheet has the bulk crystal's lattice, and one atom is held so that it can't drift. Its cell has 32 Se and 16 W, and one adsorbate on one side, which is 0.66 per nm².", "search": "The learned potential PET-MAD with D3 proposed poses from 80 starts and 24 further moves. DFT took a few steps in 10 trials, and went on to relax 4. The search was for the whole molecule, and didn't look for its reactions, whose products may lie much lower. Starts were put in contact, so a barrier may lie between the gas and a structure here.", "known_errors": "Against 9 measured energies of hydrocarbons, N₂ and CO on graphite or graphene, r²SCAN+rVV10 passed our check. It missed them by 0.01 eV on average (3% of their mean), and changes between like cases by 0.02 eV (7%). The other methods' errors in the energies were 6% in rev-vdW-DF2 and 6% in RPBE-D3. No other layered crystal was checked, so this case counts as unchecked. In 76 adsorptions of molecules on silicon and, less often, its oxide and nitride, mostly weak ones, the mean differences from our values corrected to CCSD(T) were 8% (0.05 eV) for r²SCAN+rVV10, 10% for rev-vdW-DF2, 12% for ωB97M-V, 15% for RPBE-D3 and 17% for HSE06-D3. In 70 random cases, two searches that were at least as thorough as this one differed by over 0.05 eV in five (by up to 1.2 eV, or about 50%), and in a sixth only one of them found a minimum with the molecule whole. So a lower structure is missed in a few per cent or more. In 25 cases, 1.3 to 2 times the area moved the energy by 0.02 eV on average (1%), and 0.19 at most. In 27 cases on nine crystalline faces, a slab half as thick again moved it by 0.01 eV on average (1%) and 0.08 at most, but on rutile TiO₂(110) the thickness moved it by up to 0.3 eV (12%).", "adsorption_energy_eV": {"r²SCAN+rVV10": -0.18, "rev-vdW-DF2": -0.15, "RPBE-D3": -0.19, "HSE06-D3": -0.24, "ωB97M-V": -0.2}, "agreement": "The 5 functionals agree on the sign. They span 0.09 eV, or 50% of r²SCAN+rVV10's value.", "in_r²SCAN+rVV10": {"geometry": {"about": "A bond here is a distance within 0.4 Å of the sum of two covalent radii, or 0.3 Å with H.", "binding": "No atom of it is within bonding distance of the surface, and it has no ordinary hydrogen bond.", "pair_that_comes_nearest_to_a_bond_ang": {"adsorbate C to surface Se": 3.51}, "height_of_its_lowest_O_over_the_outermost_Se_ang": 3.09, "its_most_changed_bonds_free_and_adsorbed_ang": {"C–O": [[1.16, 1.161], [1.16, 1.161]]}, "largest_move_in_the_slab_but_for_H_ang": {"Se": 0.01}, "shortest_distance_to_its_periodic_images_ang": 11.23}, "parts_of_the_energy_eV": {"straining_the_slab": 0.0, "straining_the_adsorbate": 0.0, "joining_the_two_in_those_shapes": -0.18}, "rVV10's_term_within_the_whole_eV": -0.12, "bader_charges_e": {"net_on_the_adsorbate's_atoms": -0.03}, "dipole_of_the_free_adsorbate_debye": 0.0, "shift_of_the_vacuum_level_on_adsorption_eV": -0.01, "vibrations": {"about": "Harmonic and unscaled. The slab is fixed. Modes against the surface are rough, and those under 100 cm⁻¹ aren't listed.", "free_per_cm": [2416, 1361, 668, 668], "adsorbed_per_cm": [2402, 1357, 657, 653], "change_of_zero_point_energy_on_adsorption_eV": 0.01}, "structure": {"about": "In Å, from the slab's nearest atom, with z along the outward normal.", "cell_ang": [[13.2, 0.0, 0.0], [-6.6, 11.431, 0.0], [0.0, 0.0, 20.0]], "adsorbate": ["O -1.83 -0.81 3.12", "C -0.83 -1.41 3.10", "O 0.16 -2.00 3.09"], "nearest_atoms_of_the_slab": ["Se 0.00 0.00 0.00", "Se -1.65 -2.86 0.00", "Se 1.65 -2.86 0.00", "Se -3.30 0.00 0.00", "W 0.00 -1.91 -1.66", "Se -1.65 2.86 0.00", "Se 3.30 0.00 0.00", "Se 0.00 -5.72 0.00", "Se -4.95 -2.86 0.00", "W -1.65 0.95 -1.66"]}}, "orbital_levels_from_the_vacuum_eV": {"about": "A thin slab's edges differ from a thick crystal's, and may be those of either face. An empty level within 1.2 eV of the vacuum is left out.", "r²SCAN+rVV10": {"clean_slab_over_the_whole_zone": {"highest_filled": -5.35, "lowest_empty": -3.65}, "free_adsorbate": {"highest_filled": -9.39}, "clean_slab_on_the_mesh": {"highest_filled": -5.4, "lowest_empty": -3.58}, "with_the_adsorbate_on_the_mesh": {"highest_filled": -5.39, "lowest_empty": -3.57, "shares_of_those_on_the_adsorbate": [0.0, 0.0]}}, "HSE06": {"clean_slab_over_the_whole_zone": {"highest_filled": -5.48, "lowest_empty": -3.44}, "free_adsorbate": {"highest_filled": -10.29}, "clean_slab_on_the_mesh": {"highest_filled": -5.54, "lowest_empty": -3.36}, "with_the_adsorbate_on_the_mesh": {"highest_filled": -5.53, "lowest_empty": -3.35, "shares_of_those_on_the_adsorbate": [0.0, 0.0]}}}, "runs_below": "They are those on the slab with its adsorbate, and any that ran out of memory. The references' had like inputs, and are left out with their warnings. The first steps were stopped after six on purpose, which the DFT code can call a failure.", "run_times": ["search for poses with the learned potential PET-MAD-S 1.6.0 and D3 (51 atoms): 297 s on 16 vCPUs (Intel Xeon).", "r²SCAN+rVV10 first steps from several poses in the DFT code, 3 runs (51 atoms): 482 to 1,050 s each on 8 vCPUs (AMD EPYC).", "r²SCAN+rVV10 relaxation, 3 runs (51 atoms): 54 to 655 s each on 8 vCPUs (AMD EPYC, Intel Xeon).", "r²SCAN+rVV10 forces at displaced structures, for vibrations, in the DFT code (51 atoms): 752 s on 8 vCPUs (AMD EPYC).", "r²SCAN+rVV10 single point, 2 runs (51 atoms): 591 to 768 s each on 8 vCPUs (AMD EPYC).", "rev-vdW-DF2 and RPBE single points (51 atoms): 65 s on 8 vCPUs (AMD EPYC).", "run in the DFT code that needed more memory, 2 runs: 1,724 to 4,107 s each on 8 vCPUs (Intel Xeon).", "HSE06 single point (51 atoms): 456 s on 16 vCPUs (AMD EPYC).", "ωB97M-V single point (51 atoms): 3,142 s on 16 vCPUs (Intel Xeon)."]}